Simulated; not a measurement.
{"formula": "MgTaV2O6", "space_group": "P1", "property": "band gap and magnetic moments under pressure", "method": {"name": "r²SCAN+U (U = 1 eV on V), from cells of slightly less and more volume with the shape and atoms relaxed, at 0 K", "program": "dft", "known_error": "In our tests of r²SCAN on nine mostly stiff crystals without moments, the gap's dE/d ln V was on average 1.0 eV from the measured one and its dE/dP 7 meV per GPa, though a soft crystal's error per GPa can be many times that, and those tests say nothing of a magnet's slopes."}, "notes": ["The slopes leave out spin–orbit coupling, which can change them.", "The remaining notes are on the crystal's structure and ground state.", "In our tests on oxides, the gap in r²SCAN with a U missed measured ones by 0.5 eV on average, and was about as often too wide as too narrow.", "r²SCAN+U can choose the wrong magnetic order, or give one to a crystal that really has none.", "With a U, an order of the d orbitals can distort a crystal far more than it really does."], "caution": "Some of these results are doubtful; see the notes after them.", "structure": {"cell": {"a": 5.128, "b": 5.149, "c": 5.522, "alpha": 62.7, "beta": 89.69, "gamma": 60.25}, "sites": [["Mg", "1a", 0, 0, 0], ["Ta", "1a", 0.502, 0.9885, 0.5125], ["V", "1a", 0.2045, 0.5867, 0.6146], ["V", "1a", 0.7043, 0.5929, 0.1075], ["O", "1a", 0.121, 0.0919, 0.3179], ["O", "1a", 0.3077, 0.0791, 0.8108], ["O", "1a", 0.4287, 0.455, 0.3192], ["O", "1a", 0.6128, 0.4913, 0.8163], ["O", "1a", 0.7902, 0.785, 0.3194], ["O", "1a", 0.897, 0.7876, 0.8185]], "relaxed_in": "r²SCAN+U (U = 1 eV on V)", "starting_structure": "a calculated one from the Alexandria database"}, "values": {"gap_slope_with_pressure_meV_per_GPa": -2.8, "gap_slope_with_log_volume_eV": 0.5, "least_direct_gap_slope_with_log_volume_eV": 0.48, "log_moment_slope_with_log_volume": 0.27, "hydrostatic_bulk_modulus_GPa": 177}, "ground_state": {"method": "r²SCAN+U", "program": "dft", "energy_above_hull_meV_per_atom": 32, "band_gap_eV": 0.58, "band_gap_with_spin_orbit_eV": 0.57, "magnetic_order": "antiferromagnetic"}, "notes_on_the_results": {"notes": ["With 2% less and more volume (steps of 0.02 in ln V), and the shape and atoms relaxed, in the same magnetic order, the pressure changes by +3.72 and −3.36 GPa, which is a bulk modulus of 177 GPa. Each 1% of volume changes a by 0.32%, b by 0.34% and c by 0.30%, and the angles too.", "The r²SCAN+U gap changes by −9 meV when squeezed and by +11 meV when stretched, so dE/d ln V is 0.50 eV and dE/dP is −2.8 meV per GPa.", "The least direct gap changes by −8 meV when squeezed and by +11 meV when stretched, so its dE/d ln V is 0.48 eV and its dE/dP is −2.7 meV per GPa.", "The integral of the spin density's size, which is 0.49 μB per atom, changes by −0.54% when squeezed and by +0.52% when stretched, so d ln m/d ln V is 0.27.", "A slope of under 1 eV in the volume is within the method's error, so even its sign is unsure.", "The remaining notes are on the crystal's structure and ground state.", "The crystal's relaxation began in space group R3 with 10 atoms in the primitive cell, and didn't keep that symmetry.", "Against the structure on which the magnetic orders were first compared, the lowest one's relaxation strains the crystal by up to 1.1%."]}, "run_times": {"this_property": ["r²SCAN+U relaxation in a fixed cell, 9 runs (20 atoms, 196 k-points, spin-polarised): from 45 s (1 step) to 2.9 min (6 steps) on 16 vCPUs (AMD EPYC), summing to 16 min.", "r²SCAN+U single point with band energies, 3 runs (20 atoms, 196 k-points, spin-polarised): from 44 s to 49 s (both of those: bands at 92 k-points) on 16 vCPUs (AMD EPYC), summing to 2.3 min.", "Together these used 4.9 vCPU-hours."]}}